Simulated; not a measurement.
{"formula": "Mg3MnCl8", "space_group": "R-3m", "property": "band gap and magnetic moments under pressure", "method": {"name": "r²SCAN+U+rVV10 (U = 1.7 eV on Mn), from cells of slightly less and more volume with the shape and atoms relaxed, at 0 K", "program": "dft", "known_error": "In our tests of r²SCAN on nine mostly stiff crystals without moments, the gap's dE/d ln V was on average 1.0 eV from the measured one and its dE/dP 7 meV per GPa, though a soft crystal's error per GPa can be many times that, and those tests say nothing of a magnet's slopes."}, "notes": ["Its molecules, chains or layers are only weakly bound to one another, so the modulus, and any slope per GPa, is rough.", "The remaining notes are on the crystal's structure and ground state.", "In our tests on five chlorides and bromides, the gap in r²SCAN with a U was up to 1.5 eV too narrow.", "r²SCAN+U+rVV10 can choose the wrong magnetic order, or give one to a crystal that really has none."], "structure": {"cell": {"a": 7.281, "c": 17.5}, "sites": [["Mg", "9d", 0.5, 0, 0.5], ["Mn", "3b", 0, 0, 0.5], ["Cl", "6c", 0, 0, 0.2448], ["Cl", "18h", 0.1645, 0.8355, 0.088]], "relaxed_in": "r²SCAN+U+rVV10 (U = 1.7 eV on Mn)", "starting_structure": "a calculated one from the Alexandria database"}, "values": {"gap_slope_with_pressure_meV_per_GPa": -78.2, "gap_slope_with_log_volume_eV": 1.59, "least_direct_gap_slope_with_log_volume_eV": 1.59, "log_moment_slope_with_log_volume": 0.01, "hydrostatic_bulk_modulus_GPa": 20.3}, "ground_state": {"method": "r²SCAN+U+rVV10", "program": "dft", "energy_above_hull_meV_per_atom": 1, "band_gap_eV": 4.52, "magnetic_order": "antiferromagnetic"}, "notes_on_the_results": {"notes": ["With 2% less and more volume (steps of 0.02 in ln V), and the shape and atoms relaxed, in the same magnetic order, the pressure changes by +0.45 and −0.36 GPa, which is a bulk modulus of 20.3 GPa. Each 1% of volume changes a by 0.15% and c by 0.70%.", "The r²SCAN+U+rVV10 gap changes by −34 meV when squeezed and by +30 meV when stretched, so dE/d ln V is 1.59 eV and dE/dP is −78.2 meV per GPa.", "The gap stays direct, so the least direct gap has nearly the same slope.", "The integral of the spin density's size, which is 0.42 μB per atom, changes by −0.01% when squeezed and by +0.01% when stretched, so d ln m/d ln V is 0.01.", "The remaining notes are on the crystal's structure and ground state.", "The crystal's relaxation began in space group C2/m with 12 atoms in the primitive cell, and ended within 0.03 Å of the higher symmetry of space group R-3m.", "The spins lie 7.2 Å or more apart and hardly couple, so they would be paramagnetic at all but the lowest temperatures."]}, "run_times": {"this_property": ["r²SCAN+U+rVV10 relaxation in a fixed cell, 9 runs (24 atoms, 72 k-points, spin-polarised): from 23 s (1 step) to 61 s (4 steps) on 16 vCPUs (Intel Xeon), summing to 5.4 min.", "r²SCAN+U+rVV10 single point with band energies, 3 runs (24 atoms, 72 k-points, bands at 39 k-points, spin-polarised): 35 to 45 s each on 16 vCPUs (Intel Xeon), summing to 1.9 min.", "Together these used 2.0 vCPU-hours."]}}